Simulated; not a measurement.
{"pair": "Re–Pb", "atomic_numbers": [75, 82], "series": ["Short-range repulsion between Re and another atom", "Short-range repulsion between Pb and another atom"], "about": "The energy of two neutral atoms as they're pushed together, over that of the separate atoms in the same method. It sets how an ion scatters and slows in plasma etching, sputtering and implantation. Each value is that of the lowest electronic state found with the nuclei at rest. A real collision can be too fast to stay in that state, and can eject electrons, and in a solid the neighbours change the last few eV.", "method": "All-electron calculations in PySCF, spin-unrestricted, with scalar relativity (spin-free X2C), Gaussian nuclei, density fitting and no spin–orbit coupling. The basis is Dyall's uncontracted all-electron triple-zeta one, to which we added even-tempered diffuse functions, and d and f functions in its gaps. It has no counterpoise correction. Of the functionals, r²SCAN is the main one, and only ωB97M-V has a term for dispersion.", "search": "At each distance r²SCAN searched the spins and the numbers of filled σ, π, δ and φ orbitals, in the like double-zeta basis, with real orbitals and the symmetry C2v. It moved one electron at a time, tried the neighbouring distances' configurations and orbitals, and tried opposite spins on the two atoms. The other methods ranked up to twelve of its configurations within 2 eV of its lowest, in that basis. Its own lowest few and each of theirs were then run in the triple-zeta basis, where each method gives its lowest. They all start from r²SCAN's orbitals, so they can miss a state that it puts higher or lacks, as where Hartree–Fock would part the two spins further, or slide into another of the same symmetry. No solution's stability was tested, so one may be a saddle point, and too high. For each free atom, up to eight within 2 eV were run in every method. A d-block atom was also run from every high-spin filling of its s and d orbitals, and of their hybrids. Under about 100 eV, Hartree–Fock then made a like search of its own for the pair, and gives the lower of its two results. MP2 and CCSD(T) weren't run on that search's states.", "correlated_methods": "CCSD(T) is unrestricted MP2 in the triple-zeta basis, plus the difference between CCSD(T) and MP2 in the double-zeta one, without its highest empty orbitals. For the pair it's the lowest over the configurations that are lowest in r²SCAN, ωB97M-V or MP2. A run with an amplitude over 0.6 has broken down, and isn't counted, for the pair or for an atom. CCSD(T) also needs the same Hartree–Fock determinant in both bases. So under 100 eV it isn't given where a jump in the difference between their MP2 correlation energies suggests otherwise, as at about 0.2% of points. MP2 and CCSD(T) correlate the outer 21 of the 157 electrons, and are given only at distances where a gap still lies between those and the rest. In MP2 tests of four heavy pairs that freeze shallow shells, that raised the repulsion by up to 4% at 20 to 110 eV, and by up to 16% at a few eV.", "formulas": "ZBL, Kr–C and Molière aren't calculations of this pair. They're the general screened Coulomb formulas that simulators of sputtering and implantation use, with the last two on Firsov's screening length, as in SDTrimSP's manual (Mutzke et al., report IPP 2019-02).", "numerical_checks": "A sample of 89 pairs was searched again, about twice as widely. Atoms with open d shells are the hardest to search, and there is one such atom in 39 of those pairs, and two in 14. Of the sample's 1845 distances, the second search was over 0.05 eV lower at 5 (at worst by 0.08 eV, for Mg–La at 2.2 Å, or 4% of its energy of 2.11 eV), and the first at 4 (at worst by 0.12 eV, for Br–Zr at 2 Å, or 7.1% of its energy of -1.67 eV). At 24 test geometries of 12 pairs, a much finer grid, exact integrals on the same density, and dropping fewer nearly dependent functions each moved r²SCAN's repulsion by at most 0.004 eV, and at most 0.7%.", "lab_check": "This sort of pair hasn't been checked against measurements, which we have only for pairs of noble gases. Pairs of noble gases missed our check against 26 curves of 14 pairs, which were fitted to the scattering of fast beams between 1954 and 1974, and mostly come from one review (Leonas, Sov. Phys. Usp. 15, 266 (1973)). At the middles of those curves, from 0.4 to 78 eV, r²SCAN's closest approach is off by a mean 5.4% (the mark was 5%, the signed mean is +3.7% and the worst 13%), CCSD(T)'s by 5.4% and the ZBL formula's by 9.7%. In its changes between pairs, of a mean 0.61 Å, r²SCAN is off by 21% (the mark was a third), with the right sign in 219 of the 222 over 0.1 Å.", "doubts": ["All the methods lack spin–orbit coupling, which is strong in Pb and Re. In rough tests of six pairs with W, Pt, Pb or Bi (smeared r²SCAN without spin, in the double-zeta basis), it raised the repulsion by 8 to 48% at 2 to 5 eV, and moved it by up to 5% near 35 eV, and by at most 0.6% over 200 eV. So the last few eV are probably too low, and the free atom's spin needn't be the real one's.", "Some of these results are doubtful; see the notes after them."], "free_atoms_in_r²SCAN": {"Re": {"spin": 5, "highest_filled_level_eV": -4.91}, "Pb": {"spin": 2, "highest_filled_level_eV": -4.2}}, "energies_eV": [{"distance_Å": 0.45, "r²SCAN": 8063.0, "LDA": 8042.3, "PBE0": 8058.1, "ωB97M-V": 8063.0, "Hartree–Fock": 8074.9, "MP2": 8066.3, "CCSD(T)": 8067.3, "ZBL": 9327.4, "Kr–C": 7582.3, "Molière": 9762.4}, {"distance_Å": 0.5, "r²SCAN": 5593.7, "LDA": 5576.7, "PBE0": 5588.4, "ωB97M-V": 5592.1, "Hartree–Fock": 5597.2, "ZBL": 6672.0, "Kr–C": 5331.8, "Molière": 7053.2}, {"distance_Å": 0.6, "r²SCAN": 2895.5, "LDA": 2883.6, "PBE0": 2892.4, "ωB97M-V": 2894.9, "Hartree–Fock": 2898.8, "ZBL": 3599.5, "Kr–C": 2781.7, "Molière": 3797.5}, {"distance_Å": 0.7, "r²SCAN": 1616.4, "LDA": 1607.2, "PBE0": 1614.5, "ωB97M-V": 1616.5, "Hartree–Fock": 1621.2, "ZBL": 2048.0, "Kr–C": 1529.5, "Molière": 2105.5}, {"distance_Å": 0.8, "r²SCAN": 943.1, "LDA": 935.7, "PBE0": 941.9, "ωB97M-V": 943.5, "Hartree–Fock": 948.6, "ZBL": 1213.0, "Kr–C": 872.1, "Molière": 1192.1}, {"distance_Å": 0.9, "r²SCAN": 570.0, "LDA": 564.1, "PBE0": 569.3, "ωB97M-V": 570.6, "Hartree–Fock": 575.6, "ZBL": 742.3, "Kr–C": 510.1, "Molière": 685.8}, {"distance_Å": 1.0, "r²SCAN": 355.9, "LDA": 350.8, "PBE0": 355.4, "ωB97M-V": 356.4, "Hartree–Fock": 361.4, "MP2": 358.6, "CCSD(T)": 359.2, "ZBL": 467.1, "Kr–C": 304.0, "Molière": 399.4}, {"distance_Å": 1.1, "r²SCAN": 228.3, "LDA": 223.7, "PBE0": 227.9, "ωB97M-V": 228.6, "Hartree–Fock": 233.8, "MP2": 230.6, "CCSD(T)": 231.2, "ZBL": 301.2, "Kr–C": 183.6, "Molière": 235.0}, {"distance_Å": 1.2, "r²SCAN": 149.1, "LDA": 144.9, "PBE0": 148.8, "ωB97M-V": 149.5, "Hartree–Fock": 155.0, "MP2": 150.9, "CCSD(T)": 151.7, "ZBL": 198.6, "Kr–C": 112.1, "Molière": 139.4}, {"distance_Å": 1.3, "r²SCAN": 98.37, "LDA": 94.52, "PBE0": 98.24, "ωB97M-V": 98.85, "Hartree–Fock": 104.6, "MP2": 99.57, "CCSD(T)": 100.5, "ZBL": 133.6, "Kr–C": 69.01, "Molière": 83.28}, {"distance_Å": 1.4, "r²SCAN": 65.29, "LDA": 61.83, "PBE0": 65.32, "ωB97M-V": 65.88, "Hartree–Fock": 71.65, "MP2": 66.02, "CCSD(T)": 67.02, "ZBL": 91.54, "Kr–C": 42.76, "Molière": 50.04}, {"distance_Å": 1.5, "r²SCAN": 42.91, "LDA": 40.02, "PBE0": 43.24, "ωB97M-V": 43.85, "Hartree–Fock": 49.31, "MP2": 43.69, "CCSD(T)": 44.51, "ZBL": 63.72, "Kr–C": 26.65, "Molière": 30.23}, {"distance_Å": 1.6, "r²SCAN": 28.15, "LDA": 25.6, "PBE0": 28.54, "ωB97M-V": 29.13, "Hartree–Fock": 33.57, "MP2": 28.93, "CCSD(T)": 29.55, "ZBL": 44.98, "Kr–C": 16.69, "Molière": 18.34}, {"distance_Å": 1.8, "r²SCAN": 10.78, "LDA": 8.708, "PBE0": 11.06, "ωB97M-V": 11.6, "Hartree–Fock": 15.28, "MP2": 11.86, "CCSD(T)": 11.73, "ZBL": 23.23, "Kr–C": 6.619, "Molière": 6.827}, {"distance_Å": 2.0, "r²SCAN": 2.659, "LDA": 1.086, "PBE0": 3.024, "ωB97M-V": 3.662, "Hartree–Fock": 6.47, "MP2": 4.037, "CCSD(T)": 3.63, "ZBL": 12.45, "Kr–C": 2.659, "Molière": 2.574}, {"distance_Å": 2.2, "r²SCAN": -0.865, "LDA": -2.164, "PBE0": -0.48, "ωB97M-V": 0.241, "Hartree–Fock": 2.283, "MP2": 0.542, "CCSD(T)": 0.044, "ZBL": 6.854, "Kr–C": 1.079, "Molière": 0.98}, {"distance_Å": 2.4, "r²SCAN": -2.153, "LDA": -3.239, "PBE0": -1.766, "ωB97M-V": -1.016, "Hartree–Fock": 0.363, "MP2": -0.813, "CCSD(T)": -1.288, "ZBL": 3.849, "Kr–C": 0.442, "Molière": 0.376}], "closest_approach": {"about": "The turning point of a head-on collision with that energy in the centre-of-mass frame, by interpolating each method's energies.", "values": [{"energy_eV": 1, "distance_Å": {"r²SCAN": 2.072, "LDA": 2.004, "PBE0": 2.092, "ωB97M-V": 2.136, "Hartree–Fock": 2.303, "MP2": 2.161, "CCSD(T)": 2.125, "ZBL": 2.886, "Kr–C": 2.217, "Molière": 2.196}, "formulas'_errors_in_%_of_r²SCAN's_distance": {"ZBL": 39.2, "Kr–C": 7.0, "Molière": 6.0}, "of_the_methods_but_Hartree–Fock": {"spread_in_%_of_r²SCAN's_distance": 7.6, "against_ZBL": "all stop the atoms closer together"}}, {"energy_eV": 3, "distance_Å": {"r²SCAN": 1.987, "LDA": 1.931, "PBE0": 2.001, "ωB97M-V": 2.027, "Hartree–Fock": 2.155, "MP2": 2.044, "CCSD(T)": 2.025, "ZBL": 2.488, "Kr–C": 1.973, "Molière": 1.968}, "formulas'_errors_in_%_of_r²SCAN's_distance": {"ZBL": 25.2, "Kr–C": -0.7, "Molière": -0.9}, "of_the_methods_but_Hartree–Fock": {"spread_in_%_of_r²SCAN's_distance": 5.6, "against_ZBL": "all stop the atoms closer together"}}, {"energy_eV": 10, "distance_Å": {"r²SCAN": 1.814, "LDA": 1.777, "PBE0": 1.819, "ωB97M-V": 1.829, "Hartree–Fock": 1.902, "MP2": 1.835, "CCSD(T)": 1.831, "ZBL": 2.072, "Kr–C": 1.71, "Molière": 1.722}, "formulas'_errors_in_%_of_r²SCAN's_distance": {"ZBL": 14.3, "Kr–C": -5.7, "Molière": -5.0}, "of_the_methods_but_Hartree–Fock": {"spread_in_%_of_r²SCAN's_distance": 3.2, "against_ZBL": "all stop the atoms closer together"}}, {"energy_eV": 30, "distance_Å": {"r²SCAN": 1.585, "LDA": 1.565, "PBE0": 1.588, "ωB97M-V": 1.593, "Hartree–Fock": 1.629, "MP2": 1.591, "CCSD(T)": 1.596, "ZBL": 1.721, "Kr–C": 1.475, "Molière": 1.502}, "formulas'_errors_in_%_of_r²SCAN's_distance": {"ZBL": 8.6, "Kr–C": -7.0, "Molière": -5.3}, "of_the_methods_but_Hartree–Fock": {"spread_in_%_of_r²SCAN's_distance": 2.0, "against_ZBL": "all stop the atoms closer together"}}, {"energy_eV": 100, "distance_Å": {"r²SCAN": 1.296, "LDA": 1.287, "PBE0": 1.296, "ωB97M-V": 1.297, "Hartree–Fock": 1.312, "MP2": 1.299, "CCSD(T)": 1.301, "ZBL": 1.376, "Kr–C": 1.223, "Molière": 1.264}, "formulas'_errors_in_%_of_r²SCAN's_distance": {"ZBL": 6.2, "Kr–C": -5.6, "Molière": -2.4}, "of_the_methods_but_Hartree–Fock": {"spread_in_%_of_r²SCAN's_distance": 1.1, "against_ZBL": "all stop the atoms closer together"}}, {"energy_eV": 300, "distance_Å": {"r²SCAN": 1.038, "LDA": 1.034, "PBE0": 1.038, "ωB97M-V": 1.038, "Hartree–Fock": 1.042, "MP2": 1.04, "CCSD(T)": 1.041, "ZBL": 1.101, "Kr–C": 1.003, "Molière": 1.054}, "formulas'_errors_in_%_of_r²SCAN's_distance": {"ZBL": 6.1, "Kr–C": -3.4, "Molière": 1.5}, "of_the_methods_but_Hartree–Fock": {"spread_in_%_of_r²SCAN's_distance": 0.6, "against_ZBL": "all stop the atoms closer together"}}, {"energy_eV": 1000, "distance_Å": {"r²SCAN": 0.789, "LDA": 0.787, "PBE0": 0.789, "ωB97M-V": 0.789, "Hartree–Fock": 0.79, "ZBL": 0.839, "Kr–C": 0.775, "Molière": 0.832}, "formulas'_errors_in_%_of_r²SCAN's_distance": {"ZBL": 6.3, "Kr–C": -1.7, "Molière": 5.4}, "of_the_methods_but_Hartree–Fock": {"spread_in_%_of_r²SCAN's_distance": 0.2, "against_ZBL": "all stop the atoms closer together"}}, {"energy_eV": 3000, "distance_Å": {"r²SCAN": 0.594, "LDA": 0.594, "PBE0": 0.594, "ωB97M-V": 0.594, "Hartree–Fock": 0.594, "ZBL": 0.631, "Kr–C": 0.588, "Molière": 0.639}, "formulas'_errors_in_%_of_r²SCAN's_distance": {"ZBL": 6.3, "Kr–C": -1.1, "Molière": 7.6}, "of_the_methods_but_Hartree–Fock": {"spread_in_%_of_r²SCAN's_distance": 0.1, "against_ZBL": "all stop the atoms closer together"}}]}, "momentum_transfer_cross_section": {"about": "The classical scattering integral of 1 − cos θ over the impact area, at that energy in the centre-of-mass frame, by our own quadrature. A calculated curve counts only where it's positive, so the pair's attraction is left out. The nuclear stopping is the energy that the moving atom loses to one at rest, integrated over the impact area, and so is that area times half its loss in a head-on collision. It's for the elements' mean masses, and leaves out electronic stopping.", "values": [{"energy_eV": 100, "area_Å²": {"r²SCAN": 6.04, "LDA": 5.94, "PBE0": 6.04, "ωB97M-V": 6.05, "Hartree–Fock": 6.23, "MP2": 6.05, "CCSD(T)": 6.09, "ZBL": 6.78, "Kr–C": 5.24, "Molière": 5.54}, "formulas'_errors_in_%_of_r²SCAN's_area": {"ZBL": 12.3, "Kr–C": -13.1, "Molière": -8.2}, "nuclear_stopping": {"Re on Pb": {"energy_in_the_laboratory_eV": 190, "eV_Å²": {"r²SCAN": 572.0, "ZBL": 642.0}}, "Pb on Re": {"energy_in_the_laboratory_eV": 211, "eV_Å²": {"r²SCAN": 636.0, "ZBL": 714.0}}}}, {"energy_eV": 300, "area_Å²": {"r²SCAN": 3.95, "LDA": 3.92, "PBE0": 3.95, "ωB97M-V": 3.95, "Hartree–Fock": 3.99, "MP2": 3.96, "CCSD(T)": 3.97, "ZBL": 4.4, "Kr–C": 3.6, "Molière": 3.92}, "formulas'_errors_in_%_of_r²SCAN's_area": {"ZBL": 11.4, "Kr–C": -8.9, "Molière": -0.7}, "nuclear_stopping": {"Re on Pb": {"energy_in_the_laboratory_eV": 570, "eV_Å²": {"r²SCAN": 1120.0, "ZBL": 1250.0}}, "Pb on Re": {"energy_in_the_laboratory_eV": 634, "eV_Å²": {"r²SCAN": 1250.0, "ZBL": 1390.0}}}}, {"energy_eV": 1000, "area_Å²": {"r²SCAN": 2.32, "LDA": 2.31, "PBE0": 2.32, "ωB97M-V": 2.32, "Hartree–Fock": 2.33, "ZBL": 2.61, "Kr–C": 2.22, "Molière": 2.52}, "formulas'_errors_in_%_of_r²SCAN's_area": {"ZBL": 12.5, "Kr–C": -4.4, "Molière": 8.4}, "nuclear_stopping": {"Re on Pb": {"energy_in_the_laboratory_eV": 1899, "eV_Å²": {"r²SCAN": 2200.0, "ZBL": 2470.0}}, "Pb on Re": {"energy_in_the_laboratory_eV": 2113, "eV_Å²": {"r²SCAN": 2440.0, "ZBL": 2750.0}}}}, {"energy_eV": 3000, "area_Å²": {"r²SCAN": 1.35, "LDA": 1.35, "PBE0": 1.35, "ωB97M-V": 1.35, "Hartree–Fock": 1.35, "ZBL": 1.53, "Kr–C": 1.32, "Molière": 1.55}, "formulas'_errors_in_%_of_r²SCAN's_area": {"ZBL": 13.0, "Kr–C": -2.4, "Molière": 14.5}, "nuclear_stopping": {"Re on Pb": {"energy_in_the_laboratory_eV": 5696, "eV_Å²": {"r²SCAN": 3840.0, "ZBL": 4330.0}}, "Pb on Re": {"energy_in_the_laboratory_eV": 6338, "eV_Å²": {"r²SCAN": 4270.0, "ZBL": 4820.0}}}}]}, "electronic_states": {"about": "In r²SCAN. The screening is the energy as a share of the bare nuclei's repulsion. The spin is the excess of electrons with one spin over those with the other, or 2S. Where S² is well over S(S + 1), the determinant mixes several spin states, and its spin needn't be the true ground state's. Other methods' spins are given where their lowest configuration's differs. A dipole is positive if the second atom's end is. The next configuration's energy is over the lowest's, and is given only where one that was run lies within 1 eV. It has to differ in its numbers of σ, π, δ or φ electrons, or of doubly filled orbitals.", "values": [{"distance_Å": 0.45, "screening": 0.041, "electrons": "51 σ, 64 π, 32 δ, 10 φ", "S²": 1.77, "highest_filled_level_eV": -3.3, "dipole_D": -0.84, "next_configuration_eV": 0.79, "starts_tried": 18}, {"distance_Å": 0.5, "screening": 0.0316, "electrons": "53 σ, 64 π, 32 δ, 8 φ", "S²": 0.75, "highest_filled_level_eV": -3.51, "dipole_D": 0.14, "starts_tried": 10}, {"distance_Å": 0.6, "screening": 0.0196, "electrons": "53 σ, 64 π, 32 δ, 8 φ", "S²": 0.75, "highest_filled_level_eV": -5.1, "dipole_D": -1.66, "starts_tried": 7}, {"distance_Å": 0.7, "screening": 0.0128, "electrons": "53 σ, 64 π, 32 δ, 8 φ", "S²": 0.75, "highest_filled_level_eV": -5.49, "dipole_D": -1.4, "starts_tried": 6}, {"distance_Å": 0.8, "screening": 0.00852, "electrons": "53 σ, 64 π, 32 δ, 8 φ", "S²": 0.76, "highest_filled_level_eV": -5.47, "dipole_D": -1.1, "starts_tried": 6}, {"distance_Å": 0.9, "screening": 0.00579, "electrons": "53 σ, 64 π, 32 δ, 8 φ", "S²": 0.76, "highest_filled_level_eV": -5.57, "dipole_D": -1.28, "starts_tried": 7}, {"screening": 0.00402, "electrons": "53 σ, 64 π, 32 δ, 8 φ", "S²": 0.75, "highest_filled_level_eV": -5.73, "dipole_D": -1.84, "starts_tried": 9}, {"distance_Å": 1.1, "screening": 0.00284, "electrons": "53 σ, 64 π, 32 δ, 8 φ", "S²": 0.75, "highest_filled_level_eV": -5.76, "dipole_D": -2.38, "starts_tried": 14}, {"distance_Å": 1.2, "screening": 0.00202, "electrons": "53 σ, 64 π, 32 δ, 8 φ", "S²": 0.76, "highest_filled_level_eV": -5.61, "dipole_D": -2.36, "starts_tried": 33}, {"distance_Å": 1.3, "screening": 0.00144, "electrons": "53 σ, 64 π, 32 δ, 8 φ", "S²": 0.76, "highest_filled_level_eV": -5.42, "dipole_D": -1.89, "next_configuration_eV": 0.9, "starts_tried": 32}, {"distance_Å": 1.4, "screening": 0.00103, "electrons": "54 σ, 64 π, 31 δ, 8 φ", "S²": 0.79, "highest_filled_level_eV": -4.94, "dipole_D": -0.29, "next_configuration_eV": 0.04, "starts_tried": 39}, {"distance_Å": 1.5, "screening": 0.000727, "electrons": "54 σ, 64 π, 31 δ, 8 φ", "S²": 0.83, "highest_filled_level_eV": -4.77, "dipole_D": 0.23, "starts_tried": 33}, {"distance_Å": 1.6, "screening": 0.000509, "electrons": "54 σ, 64 π, 31 δ, 8 φ", "S²": 1.03, "highest_filled_level_eV": -4.47, "dipole_D": 0.72, "spin_in_other_methods": {"Hartree–Fock": 5}, "next_configuration_eV": 0.39, "starts_tried": 32}, {"distance_Å": 1.8, "screening": 0.000219, "electrons": "55 σ, 64 π, 30 δ, 8 φ", "spin": 3, "S²": 3.82, "highest_filled_level_eV": -4.59, "dipole_D": 0.18, "next_configuration_eV": 0.64, "starts_tried": 26}, {"distance_Å": 2.0, "screening": 6e-05, "electrons": "55 σ, 64 π, 30 δ, 8 φ", "spin": 3, "S²": 3.85, "highest_filled_level_eV": -4.69, "dipole_D": -0.74, "starts_tried": 26}, {"distance_Å": 2.2, "screening": -2.15e-05, "electrons": "55 σ, 64 π, 30 δ, 8 φ", "spin": 3, "S²": 4.03, "highest_filled_level_eV": -4.94, "dipole_D": -1.08, "starts_tried": 27}, {"distance_Å": 2.4, "screening": -5.84e-05, "electrons": "55 σ, 64 π, 30 δ, 8 φ", "spin": 3, "S²": 4.38, "highest_filled_level_eV": -4.83, "dipole_D": -1.14, "starts_tried": 27}]}, "convergence_with_the_basis": [{"distance_Å": 0.6, "r²SCAN_eV": {"double_zeta": 2934.1, "triple_zeta": 2895.5, "quadruple_zeta": 2887.6}, "triple_over_quadruple_in_%": 0.3}, {"distance_Å": 1.0, "r²SCAN_eV": {"double_zeta": 364.7, "triple_zeta": 355.9, "quadruple_zeta": 352.8}, "triple_over_quadruple_in_%": 0.9}, {"distance_Å": 1.6, "r²SCAN_eV": {"double_zeta": 28.93, "triple_zeta": 28.15, "quadruple_zeta": 27.92}, "triple_over_quadruple_in_%": 0.8}, {"distance_Å": 2.0, "r²SCAN_eV": {"double_zeta": 2.736, "triple_zeta": 2.659, "quadruple_zeta": 2.615}, "triple_over_quadruple_in_%": 1.7}], "against_VASP": {"about": "How close VASP's PAW files can come. These are other runs than those above: r²SCAN without spin and with Fermi smearing of 0.3 eV, for the pair and its atoms, so that both codes treat spin and occupations alike. The values are free energies. VASP had its PBE-made files, a cubic box of 11 Å and the stated cutoff. Its error is against PySCF with all electrons, and includes those of its frozen cores, its overlapping spheres, its cutoff and its box, and that of PySCF's basis. The box's reached 3.5% in tests with Cs, at 3 eV. VASP's error is given as a percentage only where the all-electron repulsion is over 3 eV. A null is a run that didn't converge or finish, as VASP's may not where its spheres overlap far.", "values": [{"distance_Å": 1.2, "all_electrons_eV": 146.0, "VASP_eV": {"Re and Pb at 400 eV": 35.38, "Re_pv and Pb_d at 400 eV": 111.1, "Re_sv_GW and Pb_sv_GW at 900 eV": 158.3}, "error_in_%": {"Re and Pb at 400 eV": -75.8, "Re_pv and Pb_d at 400 eV": -23.9, "Re_sv_GW and Pb_sv_GW at 900 eV": 8.4}}, {"distance_Å": 1.3, "all_electrons_eV": 95.28, "VASP_eV": {"Re and Pb at 400 eV": 27.12, "Re_pv and Pb_d at 400 eV": 75.52, "Re_sv_GW and Pb_sv_GW at 900 eV": 101.1}, "error_in_%": {"Re and Pb at 400 eV": -71.5, "Re_pv and Pb_d at 400 eV": -20.7, "Re_sv_GW and Pb_sv_GW at 900 eV": 6.1}}, {"distance_Å": 1.4, "all_electrons_eV": 62.03, "VASP_eV": {"Re and Pb at 400 eV": 20.5, "Re_pv and Pb_d at 400 eV": 51.17, "Re_sv_GW and Pb_sv_GW at 900 eV": 64.49}, "error_in_%": {"Re and Pb at 400 eV": -67.0, "Re_pv and Pb_d at 400 eV": -17.5, "Re_sv_GW and Pb_sv_GW at 900 eV": 4.0}}, {"distance_Å": 1.5, "all_electrons_eV": 39.96, "VASP_eV": {"Re and Pb at 400 eV": 15.06, "Re_pv and Pb_d at 400 eV": 34.37, "Re_sv_GW and Pb_sv_GW at 900 eV": 40.95}, "error_in_%": {"Re and Pb at 400 eV": -62.3, "Re_pv and Pb_d at 400 eV": -14.0, "Re_sv_GW and Pb_sv_GW at 900 eV": 2.5}}, {"distance_Å": 1.6, "all_electrons_eV": 25.28, "VASP_eV": {"Re and Pb at 400 eV": 10.57, "Re_pv and Pb_d at 400 eV": 22.65, "Re_sv_GW and Pb_sv_GW at 900 eV": 25.72}, "error_in_%": {"Re and Pb at 400 eV": -58.2, "Re_pv and Pb_d at 400 eV": -10.4, "Re_sv_GW and Pb_sv_GW at 900 eV": 1.8}}, {"distance_Å": 1.8, "all_electrons_eV": 8.553, "VASP_eV": {"Re and Pb at 400 eV": 3.794, "Re_pv and Pb_d at 400 eV": 8.219, "Re_sv_GW and Pb_sv_GW at 900 eV": 8.695}, "error_in_%": {"Re and Pb at 400 eV": -55.6, "Re_pv and Pb_d at 400 eV": -3.9, "Re_sv_GW and Pb_sv_GW at 900 eV": 1.7}}, {"distance_Å": 2.0, "all_electrons_eV": 0.809, "VASP_eV": {"Re and Pb at 400 eV": -0.525, "Re_pv and Pb_d at 400 eV": 0.853, "Re_sv_GW and Pb_sv_GW at 900 eV": 0.851}}, {"distance_Å": 2.2, "all_electrons_eV": -2.493, "VASP_eV": {"Re and Pb at 400 eV": -2.839, "Re_pv and Pb_d at 400 eV": -2.452, "Re_sv_GW and Pb_sv_GW at 900 eV": -2.477}}, {"distance_Å": 2.4, "all_electrons_eV": -3.616, "VASP_eV": {"Re and Pb at 400 eV": -3.708, "Re_pv and Pb_d at 400 eV": -3.592, "Re_sv_GW and Pb_sv_GW at 900 eV": -3.604}}]}, "notes_on_the_results": {"doubts": ["At 1.5 Å a coupled-cluster amplitude is over 0.25, so one determinant describes the pair poorly, and MP2 and CCSD(T) are less sure there."]}, "run_times": ["a free atom's levels in PySCF, in r²SCAN and then Hartree–Fock, to choose its frozen core, 2 runs (1 atoms): 9 to 19 s each on 16 vCPUs (AMD EPYC).", "all-electron runs of a free atom in PySCF: a search of its configurations in r²SCAN, and then LDA, PBE0, ωB97M-V, Hartree–Fock, MP2 and CCSD(T), 2 runs (1 atoms): 84 to 161 s each on 16 vCPUs (AMD EPYC).", "all-electron runs of the pair at each distance in PySCF: a search of its configurations in r²SCAN, and then LDA, PBE0, ωB97M-V, Hartree–Fock, MP2 and CCSD(T) (2 atoms): 9,381 s on 32 vCPUs (AMD EPYC).", "a search of the pair's configurations, in all-electron Hartree–Fock in PySCF (2 atoms): 9,420 s on 32 vCPUs (AMD EPYC).", "all-electron runs of a free atom in PySCF, from each high-spin filling of its s and d orbitals: r²SCAN, LDA, PBE0, ωB97M-V, Hartree–Fock, MP2 and CCSD(T) (1 atoms): 150 s on 16 vCPUs (AMD EPYC).", "all-electron r²SCAN single points without spin in PySCF, of the pair and its atoms (2 atoms): 577 s on 16 vCPUs (AMD EPYC)."]}